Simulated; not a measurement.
{"formula": "Ni3VSeS3", "space_group": "R3m", "property": "Bader charges", "method": {"name": "r²SCAN, with Bader's analysis of the density", "program": "our DFT code", "known_error": "In our tests on over 100 crystals, our DFT code's and VASP's mean charges of an element differed by 0.01 e in the median, and by about 0.3 e at most, in perchlorates, where our DFT code's match a calculation with all the electrons."}, "notes": ["A Bader charge is not an oxidation state: in a salt it's usually smaller, and in an alloy it also counts how the atoms share the space.", "Our own script averages the atoms' charges, and gives any maximum of the density on a bond between two like atoms of a non-metal or metalloid to those atoms.", "Electrons between the atoms, as in an electride, count as an atom's unless the density has a maximum there.", "The remaining notes are on the crystal's structure and ground state.", "Without a U, r²SCAN can turn an insulating sulfide or selenide with moments into a metal, as r²SCAN did GaV₄S₈ in our tests, though most such metals had no gap in HSE06 either.", "r²SCAN can give a metal moments that are too large, or that the real one lacks, and can choose the wrong order."], "structure": {"cell": {"a": 7.516, "c": 9.056}, "sites": [["Ni", "9b", 0.1628, 0.8372, 0], ["V", "3a", 0, 0, 0.1708], ["Se", "3a", 0, 0, 0.4281], ["S", "9b", 0.1748, 0.8252, 0.7542]], "relaxed_in": "r²SCAN", "starting_structure": "a calculated one from the Open Quantum Materials Database"}, "values": {"mean_charges_e": {"Ni": 0.48, "V": 1.37, "Se": -0.56, "S": -0.75}, "mean_basin_volumes_Å3": {"Ni": 13.1, "V": 9.1, "Se": 27.2, "S": 24.0}}, "ground_state": {"method": "r²SCAN", "program": "our DFT code", "energy_above_hull_meV_per_atom": 12, "magnetic_order": "ferromagnetic"}, "run_times": {"this_property": ["Our DFT code, r²SCAN single point with Bader charges (8 atoms, 864 k-points, spin-polarised): 42 s on 16 vCPUs (AMD EPYC)."]}}